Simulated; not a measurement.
{"formula": "BiInSe3", "space_group": "Cmc2_1", "property": "band gap under pressure", "method": {"name": "r²SCAN+rVV10, from cells of slightly less and more volume with the shape and atoms relaxed, at 0 K", "program": "dft", "known_error": "In our tests of r²SCAN on nine mostly stiff crystals without moments, the gap's dE/d ln V was on average 1.0 eV from the measured one and its dE/dP 7 meV per GPa, though a soft crystal's error per GPa can be many times that."}, "notes": ["Its molecules, chains or layers are only weakly bound to one another, so the modulus, and any slope per GPa, is rough.", "The slopes leave out spin–orbit coupling, which can change them.", "The remaining notes are on the crystal's structure and ground state.", "Without spin–orbit coupling, the gap in r²SCAN+rVV10 of a compound of Pb, Bi or Po can be far wider than the real one, as it is in PbTe and Bi₂Te₃.", "With spin–orbit coupling a gap in r²SCAN+rVV10 is usually too narrow, so it needn't be nearer the real one than the gap without."], "caution": "Some of these results are doubtful; see the notes after them.", "values": {"gap_slope_with_pressure_meV_per_GPa": -177, "gap_slope_with_log_volume_eV": 4.34, "least_direct_gap_slope_with_log_volume_eV": null, "hydrostatic_bulk_modulus_GPa": 24.6}, "structure": {"cell": {"a": 3.973, "b": 20.005, "c": 7.055}, "sites": [["Bi", "4a", 0, 0.1527, 0], ["In", "4a", 0, 0.3497, 0.0138], ["Se", "4a", 0, 0.0824, 0.3436], ["Se", "4a", 0, 0.2397, 0.6437], ["Se", "4a", 0, 0.4256, 0.3335]], "relaxed_in": "r²SCAN+rVV10", "starting_structure": "a calculated one from the Alexandria database"}, "ground_state": {"method": "r²SCAN+rVV10", "program": "dft", "energy_above_hull_meV_per_atom": 24, "band_gap_eV": 1.23, "band_gap_with_spin_orbit_eV": 0.93, "magnetic_order": "none"}, "notes_on_the_results": {"notes": ["With 2% less and more volume (steps of 0.02 in ln V), and the shape and atoms relaxed, the pressure changes by +0.52 and −0.46 GPa, which is a bulk modulus of 24.6 GPa. Each 1% of volume changes a by −0.01%, b by 0.65% and c by 0.35%.", "The r²SCAN+rVV10 gap changes by −94 meV when squeezed and by +80 meV when stretched, so dE/d ln V is 4.34 eV and dE/dP is −176.9 meV per GPa.", "The least direct gap changes by −32 meV when squeezed and by +43 meV when stretched. Those make no single slope. The squeezed side alone gives a dE/d ln V of 1.60 eV and the stretched side 2.15, and neither counts as a result.", "In this method a strain lowers the structure's energy, so it is mechanically unstable, and these results are for it with its symmetry kept.", "The remaining notes are on the crystal's structure and ground state.", "Another structure of this formula, one built by analogy in space group P2_1/m, lies 22 meV per atom below the crystal."]}, "run_times": {"this_property": ["r²SCAN+rVV10 relaxation in a fixed cell, 8 runs (10 atoms, 144 k-points): from 25 s (3 steps) to 43 s (5 steps) on 16 vCPUs (AMD EPYC), summing to 4.8 min.", "r²SCAN+rVV10 single point with band energies, 3 runs (10 atoms, 36 k-points, bands at 33 k-points): 21 to 28 s each on 4 vCPUs (AMD EPYC), summing to 75 s.", "Together these used 82 vCPU-minutes."]}}